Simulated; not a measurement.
{"material": "GaN with Si on 12.5% of the cation sites and compensating vacancies on 4.17% of the cation sites, stress-free", "series": ["Wurtzites with 6 Si on cation sites and 2 cation vacancies, in a cell of 48 formula units, stress-free: the host changes", "GaN with 6 X on cation sites and 2 cation vacancies, in a cell of 48 formula units, stress-free: the element X changes", "GaN with 3n Si on cation sites and n cation vacancies, in a cell of 48 formula units, stress-free: the number n changes"], "method": "Plane-wave PAW DFT in our DFT code, with static nuclei, in a neutral periodic cell of 48 formula units, Ga40Si6N48. Structures were searched with the learned potential PET-MAD, which also proposed the steps, and relaxed on r²SCAN+rVV10's forces at the k-point (¼, ¼, ¼). Values in r²SCAN, PBEsol and LDA are each relaxed again in that functional, on its own lattice, and HSE06's are single points on the r²SCAN+rVV10 structures. Energies, gaps and charges are taken on four k-points that include Γ, after a search for lower electronic states, which also tries spin in the main method, and in the others if the gap is narrow. A gap is between the last filled and the first empty level there, a defect's included. The smooth cutoff is centred at 570 eV, or 510 eV in HSE06. The cell's size and c/a are free, and it keeps its hexagonal shape. The cations are in one fixed quasi-random arrangement. Coordinations are Hoppe's effective ones, with their weighted bond lengths. The dopants' and vacancies' sites aren't searched again in the reversed state, so it can differ in energy. Uniform reversal is a climbing elastic band on which the columns of atoms along c are held in step. The atoms are otherwise free. A barrier is its top over the starting state. That top wasn't tested for a second unstable direction, so a lower way may lie beside it. The polarisation is half the charge that a reversal moves along c, by Berry phases. Those phases, and the images' and the reversed state's energies, are at (¼, ¼, ¼). The steepest slope is the field along c at which the band's own path would run downhill throughout. Nothing is relaxed in a field, so it only estimates the intrinsic coercive field. Real films switch by nuclei and moving walls, at lower fields. The free path holds no atoms, and its barrier depends on the cell's size. It was searched with PET-MAD, on which its way between the saddles rests. The other methods have only the saddle that is highest in the main one.", "known_errors": ["The checks against measurements give mean differences, for r²SCAN+rVV10 unless another method is named. Our marks were set beforehand. A value's is in brackets, and changes between compositions or stresses have to be within 50% of their size, with 80% going the right way.", "The polarisation, against the remanent one of AlScN, AlBN, AlYN, AlGdN, GaScN and ZnMgO films: 7% off on 15 values (mark 10%); the changes are 37% off; 6 of 6 go the right way. This met our marks.", "The steepest slope of a uniform reversal's energy against its polarisation, in stress-free cells, against alloy films' coercive fields: 4.0 times as large on 9 values (mark 50%). This missed our marks. In clamped AlScN it's 6 times. Films switch by nuclei and moving walls.", "That slope's relative changes, against those of coercive fields: the changes are 39% off; 12 of 14 go the right way. This met our marks.", "Barriers have no measured values. Other dopants weren't checked, nor the effects of vacancies.", "VASP's r²SCAN+rVV10 differs by 1% on 6 barriers (of 228 meV per formula unit on average).", "In undoped crystals, on 24 barriers (of 409 meV per formula unit on average), the differences from the RPA are 3% for r²SCAN+rVV10, 4% for r²SCAN, 8% for PBEsol, 4% for LDA and 2% for HSE06.", "The free path is searched twice, the second time harder, and the lower sound one is kept. ", "Our DFT code warns that the Berry phases' mesh is coarse, but 2×2×4 k-points changed 7 polarisations by 0.2% at most.", "Another quasi-random arrangement of the dopants changed 12 uniform barriers by 4% on average, and 19 meV per formula unit at most."], "starting_state": {"r²SCAN+rVV10": {"a_A": 3.148, "c_A": 5.12, "c_over_a": 1.627, "mean_u": 0.3771, "least_and_most_buckling_of_a_column_A": [0.48, 0.75], "volume_per_cation_site_A3": 21.97, "by_element": {"Ga": {"coordination": 4.0, "bond_A": 1.937, "bader_charge_e": 1.68}, "Si": {"coordination": 3.8, "bond_A": 1.759, "bader_charge_e": 3.14}, "N": {"coordination": 3.7, "bond_A": 1.903, "bader_charge_e": -1.79}}}, "gap_eV": {"r²SCAN+rVV10": 1.63, "HSE06": 2.56}}, "uniform_reversal": {"by the layered hexagonal structure": {"motion": "Each buckled layer flattens, and buckles the other way.", "barrier_meV_per_formula_unit": {"r²SCAN+rVV10": 434.5, "r²SCAN": 439.0, "PBEsol": 409.1, "LDA": 422.9, "HSE06": 434.2}, "polarisation_uC_per_cm2": {"r²SCAN+rVV10": 137.0, "r²SCAN": 136.3, "PBEsol": 136.5, "LDA": 139.2}, "steepest_slope_as_a_field_there_and_back_MV_per_cm": {"r²SCAN+rVV10": [39.7, 38.6], "r²SCAN": [39.1, 37.9], "PBEsol": [38.0, 36.5], "LDA": [39.7, 38.2]}, "reversed_state's_energy_meV_per_formula_unit": {"r²SCAN+rVV10": 8.6, "r²SCAN": 8.8, "PBEsol": 8.3, "LDA": 8.5}, "r²SCAN+rVV10": {"anions'_mean_travel_against_the_cations_A": 1.262, "effective_charge_of_an_anion_over_that_travel_e": -2.98, "images": {"charge_switched_uC_per_cm2": [0.0, 6.0, 16.3, 34.1, 61.3, 97.5, 137.0, 176.5, 210.8, 238.5, 257.3, 267.9, 274.0], "energy_meV_per_formula_unit": [0.0, 20.8, 76.8, 166.1, 283.8, 392.9, 434.9, 392.3, 289.8, 175.0, 85.6, 29.1, 8.6], "largest_force_left_eV_per_A": 0.05}}, "top": {"r²SCAN+rVV10": {"a_A": 3.254, "c_A": 4.709, "c_over_a": 1.447, "mean_u": 0.4998, "least_and_most_buckling_of_a_column_A": [-0.02, 0.02], "volume_per_cation_site_A3": 21.59, "by_element": {"Ga": {"coordination": 3.5, "bond_A": 1.927, "bader_charge_e": 1.71}, "Si": {"coordination": 3.8, "bond_A": 1.779, "bader_charge_e": 3.14}, "N": {"coordination": 3.4, "bond_A": 1.899, "bader_charge_e": -1.81}}}, "gap_eV": {"r²SCAN+rVV10": 2.0, "HSE06": 2.86}}}}, "lowest_free_path_found": {"search": "PET-MAD relaxed 10 paths, towards 1 reversed state. The one that was kept, by its r²SCAN+rVV10 top, began as the route by the layered hexagonal structure, taken by single columns. It has 18 high summits in PET-MAD, of which r²SCAN+rVV10 refined 1.", "barrier_meV_per_formula_unit": {"r²SCAN+rVV10": 100.3, "r²SCAN": 96.8, "PBEsol": 93.8, "LDA": 99.1, "HSE06": 95.2}, "r²SCAN+rVV10": {"barrier_eV_per_cell": 4.81, "barrier_over_the_lowest_uniform_one": 0.23, "columns_at_the_top": {"under a fifth of the way": 4, "on their way": 2, "over four fifths of the way": 18}}, "top": {"r²SCAN+rVV10": {"a_A": 3.162, "c_A": 5.15, "c_over_a": 1.629, "mean_u": 0.5753, "least_and_most_buckling_of_a_column_A": [-0.76, 0.71], "volume_per_cation_site_A3": 22.29, "by_element": {"Ga": {"coordination": 3.9, "bond_A": 1.937, "bader_charge_e": 1.68}, "Si": {"coordination": 3.8, "bond_A": 1.756, "bader_charge_e": 3.14}, "N": {"coordination": 3.7, "bond_A": 1.902, "bader_charge_e": -1.79}}}, "gap_eV": {"r²SCAN+rVV10": 1.65, "HSE06": 2.57}}}, "changes": {"from": "GaN, stress-free", "the barrier to uniform reversal by the layered hexagonal structure, in meV per formula unit": {"r²SCAN+rVV10": -55.7, "r²SCAN": -56.4, "PBEsol": -59.0, "LDA": -64.1, "HSE06": -55.5, "methods_agree_on_the_sign": "yes"}, "the barrier on the lowest free path found, in meV per formula unit": {"r²SCAN+rVV10": -25.9, "r²SCAN": -23.2, "PBEsol": -24.7, "LDA": -27.5, "HSE06": -21.2, "methods_agree_on_the_sign": "yes"}, "the polarisation that reverses by the layered hexagonal structure, in μC/cm²": {"r²SCAN+rVV10": 2.8, "r²SCAN": 2.8, "PBEsol": 2.8, "LDA": 2.6, "methods_agree_on_the_sign": "yes"}}, "r²SCAN+rVV10_structure_at_the_top_by_the_layered_hexagonal_structure": {"cell_A": [[9.761, 0.0, 0.0], [0.0, 11.271, 0.0], [0.0, 0.0, 9.419]], "fractional_positions": {"Ga": "0.0038 0.9961 0.9688; 0.1656 0.2507 0.9704; 0.9957 0.1694 0.2163; 0.1619 0.4187 0.2128; 0.0030 0.0017 0.4664; 0.1699 0.2501 0.4686; 0.0011 0.1643 0.7202; 0.1691 0.4203 0.7296; 0.9914 0.5053 0.9615; 0.1695 0.7467 0.9622; 0.0013 0.6683 0.2487; 0.1659 0.9093 0.2458; 0.0069 0.5003 0.4760; 0.0099 0.6701 0.6848; 0.1710 0.9067 0.6863; 0.3292 0.9963 0.9689; 0.5015 0.2588 0.9783; 0.3349 0.1665 0.2123; 0.5161 0.4258 0.2650; 0.4971 0.2443 0.4611; 0.3362 0.1691 0.7252; 0.3396 0.5037 0.9854; 0.5006 0.7405 0.9687; 0.3248 0.6719 0.2597; 0.5020 0.9126 0.2111; 0.4947 0.7567 0.4666; 0.4965 0.9122 0.7253; 0.6672 0.0002 0.9679; 0.8332 0.2591 0.9592; 0.6703 0.1715 0.2157; 0.6639 0.9998 0.4683; 0.8352 0.2452 0.4768; 0.6624 0.1709 0.7217; 0.8217 0.4221 0.6739; 0.6661 0.5020 0.9724; 0.8313 0.7429 0.9589; 0.8317 0.9116 0.2137; 0.8371 0.7551 0.4765; 0.6617 0.6547 0.6707; 0.8319 0.9150 0.7215", "Si": "0.3335 0.0038 0.4664; 0.5002 0.4208 0.6782; 0.3293 0.4950 0.4611; 0.3320 0.6639 0.6789; 0.8322 0.4224 0.2626; 0.6712 0.6630 0.2652", "N": "0.9989 0.9989 0.2207; 0.1674 0.2511 0.2141; 0.0040 0.1683 0.4652; 0.1775 0.4178 0.4726; 0.0028 0.9955 0.7143; 0.1683 0.2518 0.7246; 0.9964 0.1665 0.9713; 0.1679 0.4219 0.9701; 0.9884 0.4952 0.2285; 0.1667 0.7475 0.2002; 0.9985 0.6663 0.4675; 0.1800 0.9294 0.4689; 0.9974 0.4992 0.7077; 0.1849 0.7397 0.7287; 0.9994 0.6681 0.9661; 0.1688 0.9156 0.9629; 0.3356 0.9989 0.2410; 0.5020 0.2570 0.2273; 0.3328 0.1582 0.4673; 0.4795 0.4129 0.4796; 0.3363 0.0026 0.6941; 0.4971 0.2671 0.7120; 0.3374 0.1650 0.9701; 0.4982 0.4205 0.9634; 0.3346 0.5004 0.2543; 0.5100 0.7398 0.2352; 0.3382 0.6484 0.4822; 0.4886 0.9257 0.4655; 0.3436 0.5043 0.6946; 0.4876 0.7426 0.6993; 0.3366 0.6627 0.9560; 0.4972 0.9120 0.9706; 0.6668 0.0027 0.2121; 0.8309 0.2675 0.2233; 0.6655 0.1659 0.4721; 0.8409 0.4116 0.4569; 0.6621 0.0001 0.7239; 0.8334 0.2526 0.7115; 0.6660 0.1700 0.9651; 0.8314 0.4203 0.9792; 0.6825 0.5087 0.2236; 0.8206 0.7422 0.2263; 0.6647 0.6772 0.4579; 0.8331 0.9220 0.4671; 0.6504 0.4922 0.7178; 0.8290 0.7453 0.7078; 0.6655 0.6665 0.9776; 0.8337 0.9133 0.9681"}}, "run_times": ["one route's r²SCAN+rVV10 relaxations and elastic bands in our DFT code, with starts and steps from PET-MAD (94 atoms): 717 s on 8 vCPUs (AMD EPYC).", "a search for paths with PET-MAD, and its r²SCAN+rVV10 saddles in our DFT code, 2 runs (94 atoms): 3,153 to 5,770 s each on 16 vCPUs (AMD EPYC).", "r²SCAN+rVV10 single points in our DFT code, with a search for lower electronic states and Bader charges (94 atoms): 301 s on 16 vCPUs (AMD EPYC).", "the phases, bands and saddle relaxed again in r²SCAN, in our DFT code, with steps from PET-MAD (94 atoms): 1,096 s on 8 vCPUs (AMD EPYC).", "r²SCAN single points in our DFT code, with a search for lower electronic states (94 atoms): 132 s on 16 vCPUs (AMD EPYC).", "the phases, bands and saddle relaxed again in PBEsol, in our DFT code, with steps from PET-MAD (94 atoms): 663 s on 8 vCPUs (AMD EPYC).", "PBEsol single points in our DFT code, with a search for lower electronic states (94 atoms): 70 s on 16 vCPUs (AMD EPYC).", "the phases, bands and saddle relaxed again in LDA, in our DFT code, with steps from PET-MAD (94 atoms): 593 s on 8 vCPUs (AMD EPYC).", "LDA single points in our DFT code, with a search for lower electronic states (94 atoms): 50 s on 16 vCPUs (AMD EPYC).", "HSE06 single points in our DFT code, with a search for lower electronic states (94 atoms): 58 s on one H200.", "r²SCAN+rVV10 single points in our DFT code, with a search for lower electronic states and Berry phases (94 atoms): 150 s on 16 vCPUs (AMD EPYC).", "r²SCAN single points in our DFT code, with a search for lower electronic states and Berry phases (94 atoms): 134 s on 16 vCPUs (AMD EPYC).", "PBEsol single points in our DFT code, with a search for lower electronic states and Berry phases (94 atoms): 103 s on 16 vCPUs (AMD EPYC).", "LDA single points in our DFT code, with a search for lower electronic states and Berry phases (94 atoms): 95 s on 16 vCPUs (Intel Xeon)."]}